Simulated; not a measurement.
{"property": "core-level binding energies and their shifts (XPS)", "surface": "Si(100)-(2×1), with one F on each dimer atom", "species": "AlMe2Cl (chlorodimethylaluminium), after a reaction on the surface. It is split into CH3AlClF (with F from the slab, bonded to the surface's F) and CH3 (bonded to the surface's Si). Within the adsorbate 1 Al–C bond opened. Within the slab 1 Si–F bond opened.", "structure_from": "r²SCAN+rVV10 in our DFT code relaxed it, after a search with a learned potential. That search was for the whole adsorbate and met this product on the way, so other products may lie lower, and the barrier to it wasn't calculated. In that functional it lies at -2.26 eV from the clean slab and the free adsorbate.", "series": ["Core levels of the products of the adsorption of the methylaluminium chlorides on Si(100)-(2×1), with one F on each dimer atom, changing the number of Cl", "Core levels of the products of the adsorption of compounds of Al on Si(100)-(2×1), with one F on each dimer atom, changing the ligands", "Core levels of the products of the adsorption of AlMe2Cl on Si(100), changing how the surface is ended"], "slab": "The slab was cut from the bulk crystal, with 7 atomic layers and an H-capped back. The lowest 2 layers and their H are held. Here its cell has 56 Si, 22 H, 8 F, Al, 2 C and Cl in all, on 1.18 nm², which makes 0.85 of the added species per nm².", "definition": "A binding energy is the energy that takes one electron out of that atom's core shell, with the other electrons relaxed and the nuclei held, as in the main line of an X-ray photoelectron spectrum (XPS). It counts from the clean face's vacuum level, with the substrate's own lines held where they are on the clean face, as spectra are aligned in practice. A measured spectrum counts from the sample's Fermi level, and so lies several eV lower, so it's the distances between the lines here, the substrate's included, that compare with one. A shift is this line less the other, so that a positive one is a higher binding energy. Its initial-state part is the change in the depth of the shell's Kohn–Sham level without a hole, and its final-state part is the rest, which is negative where the hole is better screened. Satellites, multiplets and vibrations are left out.", "method": "Plane-wave PAW DFT in VASP 6.6.1, in r²SCAN, HSE06 and PBEsol, all on that one structure, with a cutoff of 450 eV, real-space projectors, Gaussian smearing of 0.05 eV, a shifted 2×2 mesh, and the Coulomb kernel cut off across the vacuum. The PAW files are Si_GW, H, F, Al_GW, C and Cl_GW. Each energy is the difference of two self-consistent total energies, with and without the hole (ΔSCF). The hole is spherical and has no spin, and the rest of the core is frozen. The runs have no spin. The electron leaves the slab. Our own classical correction turns the thin slab, with a hole in every cell, into a thick solid with one hole. It treats the hole as a charge in a layered dielectric (after Komsa and Pasquarello, Phys. Rev. Lett. 110, 095505, 2013), whose permittivity is the slab's own answer to a field in r²SCAN. With a hole the bands' fillings are held, with few or no empty bands, so VASP's warnings of too few bands and of their order are expected. The energy is minimised until a step gains under 3 meV, or for at most 16 steps (twice, if those still gain over 30), in PBEsol from the ground state's orbitals, and then in each other functional from the last one's. That aims at the state which grows out of the ground state, though where the hole pulls an empty level down, electrons can drift into it. HSE06 took one point of that mesh, plus r²SCAN's change from there to the whole mesh. Charges are Bader's, from critic2, and count the hole's own. They're only a rough guide to a shift, since a hole makes its atom's basin swell, and the border between two atoms of one element moves easily. So a species' gain of Bader electrons overstates what the hole draws from the slab, most of all where its atom is bonded to the surface. A bond here is a distance within about 0.4 Å of the sum of two covalent radii. For H that is 0.3 Å, so a line's fragment may be named without an H that bridges to the surface.", "scale": "The calculation gives only differences, so each functional is made to match one measured line of each element, which no shift depends on: Al 2p3/2 at 72.7 eV from the Fermi level in aluminium (as given by Preobrajenski et al., 2021), with HSE06 made to match r²SCAN on AlCl3 gas instead; C 1s at 290.84 eV in CH4 gas (as given by Wang and Chong, 2025); Cl 2p3/2 at 207.39 eV in HCl gas (as given by Beach, 1985); Si 2p3/2 at 107.1 eV in SiH4 gas (our estimate from the 107.3 eV that Ozaki et al., 2016 give for Si 2p, which we take for the doublet's centre); F 1s at 694.31 eV in HF gas (as given by Beach, 1985). ", "known_errors": "Our lab check was on bare and ended faces of Si, Ge, diamond and SiC, small organic molecules on Si and Ge, and bare III–V faces. r²SCAN missed 31 measured shifts between two lines of one element in one sample by 0.12 eV on average, or 25% of their mean size (HSE06 by 0.12 eV and PBEsol by 0.14 eV), and by 0.6 at most, and had the right sign in 24 of the 25 of 0.2 eV or more. It missed 6 distances between lines of unlike elements by 0.17 eV on average, or 0.06% (HSE06 by 0.16 eV and PBEsol by 0.24 eV), and by 0.3 at most. In a change of those from one species or surface to another it missed by 0.23 eV, or 25% of the changes' mean size. That met our own marks. It had no case like this one, with such a species on this sort of substrate, so these values' errors may be larger. The scale of Al is set in a metallic crystal, and carries over to other materials less well. On such scales r²SCAN's binding energies of gases were off from measurements by -0.1 to +0.1 eV for Sn, -1.2 to -0.3 eV for Ti, -1.1 to -0.3 eV for Cr, +0.3 to +0.4 eV for Fe and +0.2 to +0.9 eV for Co (at most 0.3%), and no other element was tested. A distance between such a line and another element's has that error too, and shifts between like compounds should be surer. On the molecules by which we chose the PAW files, r²SCAN's shifts differed on average from those of all-electron PySCF, whose whole core relaxes, by 0.15 eV for Al (6%; 6 molecules; 0.09 eV in the final-state part alone), 0.05 eV for C (1%; 10 molecules; 0.03 eV in the final-state part alone), 0.09 eV for Cl (3%; 7 molecules; 0.03 eV in the final-state part alone), 0.18 eV for Si (7%; 6 molecules; 0.11 eV in the final-state part alone) and 0.03 eV for F (3%; 8 molecules; 0.01 eV in the final-state part alone). In tests on a few insulators and semiconductors, a line moved by 0.03 eV on average and 0.16 at most with the holes twice as far apart, at the same coverage (21 holes, in PBEsol); by 0.03 eV on average and 0.10 at most with a thicker slab (9 holes, in PBEsol); by 0.01 eV on average and 0.08 at most with a finer k-mesh (15 holes, in PBEsol); by 0.03 eV on average and 0.13 at most with a cutoff of 600 eV and exact projectors (9 holes, in r²SCAN). No shift of a surface species from a free molecule was checked against measurements, and such a one also has the error of the face's vacuum level. The lines are for this coverage, and include the field of the species in the other cells. In three PBEsol tests outside metals, a quarter of the coverage moved a line by 0.14 to 0.37 eV, or 14 to 27% of the species' change to the vacuum level. A line also depends on its structure: bonds 0.02 Å shorter moved one molecule's Hf 4f by 0.22 eV.", "substrate": {"about": "Its own lines are of a hole on one atom near the clean slab's middle, which is only 6 Å under its outermost atoms, moved by their initial-state shifts to the mean of that element's atoms there.", "binding_energy_eV": {"Si 2p3/2": {"r²SCAN": 105.54, "HSE06": 105.72, "PBEsol": 105.63}}, "standard_deviation_of_those_atoms'_levels_in_r²SCAN_eV": {"Si": 0.11}, "electronic_permittivity_in_the_slab's_middle_in_r²SCAN": 11.3, "change_of_the_vacuum_level_from_the_clean_face's_in_r²SCAN_eV": -0.77}, "lines": [{"line": "Al 2p3/2", "atom": "Al1", "which_is": "Al in CH3AlCl, bonded to C and Cl, and to 2 F of the surface", "atoms_like_it_with_itself": 1, "bond_lengths_ang": {"C": [1.92], "Cl": [2.14], "surface F": [1.69, 1.92]}, "height_over_the_clean_face's_outermost_heavy_atom_ang": 0.6, "binding_energy_eV": {"r²SCAN": 80.85, "HSE06": 80.86, "PBEsol": 80.6}, "shifts": [{"from": "free AlMe2Cl's Al bonded to 2 C and Cl", "eV": {"r²SCAN": 0.39, "HSE06": 0.42, "PBEsol": 0.23}, "initial-state_part_in_r²SCAN_eV": 1.67, "final-state_part_in_r²SCAN_eV": -1.28}], "in_r²SCAN": {"bader_charge_without_and_with_the_hole_e": [2.4, 2.64], "species'_gain_of_bader_electrons_with_the_hole": 0.24, "correction_for_the_hole's_images_already_included_eV": 2.93}}, {"line": "C 1s", "atom": "C2", "which_is": "C in CH3, bonded to 3 H, and to Si of the surface", "atoms_like_it_with_itself": 1, "bond_lengths_ang": {"H": [1.09, 1.09, 1.09], "surface Si": [1.88]}, "height_over_the_clean_face's_outermost_heavy_atom_ang": 0.3, "binding_energy_eV": {"r²SCAN": 289.95, "HSE06": 290.02, "PBEsol": 289.95}, "shifts": [{"from": "free AlMe2Cl's C bonded to 3 H and Al", "eV": {"r²SCAN": 0.05, "HSE06": 0.08, "PBEsol": -0.05}, "initial-state_part_in_r²SCAN_eV": 1.94, "final-state_part_in_r²SCAN_eV": -1.89}], "in_r²SCAN": {"bader_charge_without_and_with_the_hole_e": [-0.73, -1.41], "species'_gain_of_bader_electrons_with_the_hole": 0.28, "correction_for_the_hole's_images_already_included_eV": 2.72}}, {"line": "Cl 2p3/2", "atom": "Cl3", "which_is": "Cl in CH3AlCl, bonded to Al", "atoms_like_it_with_itself": 1, "bond_lengths_ang": {"Al": [2.14]}, "height_over_the_clean_face's_outermost_heavy_atom_ang": 0.1, "binding_energy_eV": {"r²SCAN": 204.94, "HSE06": 204.96, "PBEsol": 204.9}, "shifts": [{"from": "free AlMe2Cl's Cl bonded to Al", "eV": {"r²SCAN": -0.41, "HSE06": -0.37, "PBEsol": -0.47}, "initial-state_part_in_r²SCAN_eV": 1.32, "final-state_part_in_r²SCAN_eV": -1.73}], "in_r²SCAN": {"bader_charge_without_and_with_the_hole_e": [-0.79, -0.01], "species'_gain_of_bader_electrons_with_the_hole": 0.14, "correction_for_the_hole's_images_already_included_eV": 2.78}}, {"line": "C 1s", "atom": "C4", "which_is": "C in CH3AlCl, bonded to 3 H and Al", "atoms_like_it_with_itself": 1, "bond_lengths_ang": {"H": [1.09, 1.09, 1.09], "Al": [1.92]}, "height_over_the_clean_face's_outermost_heavy_atom_ang": 2.4, "binding_energy_eV": {"r²SCAN": 289.76, "HSE06": 289.83, "PBEsol": 289.83}, "shifts": [{"from": "free AlMe2Cl's C bonded to 3 H and Al", "eV": {"r²SCAN": -0.14, "HSE06": -0.11, "PBEsol": -0.17}, "initial-state_part_in_r²SCAN_eV": 0.9, "final-state_part_in_r²SCAN_eV": -1.04}], "in_r²SCAN": {"bader_charge_without_and_with_the_hole_e": [-0.78, -1.4], "species'_gain_of_bader_electrons_with_the_hole": 0.13, "correction_for_the_hole's_images_already_included_eV": 3.27}}, {"line": "Si 2p3/2", "atom": "Si5", "which_is": "surface Si bonded to 3 Si, and to C of the species", "atoms_like_it_with_itself": 1, "bond_lengths_ang": {"Si": [2.35, 2.36, 2.41], "species C": [1.88]}, "height_over_the_clean_face's_outermost_heavy_atom_ang": -1.4, "binding_energy_eV": {"r²SCAN": 105.68, "HSE06": 105.84, "PBEsol": 105.75}, "shifts": [{"from": "the substrate's own line", "eV": {"r²SCAN": 0.14, "HSE06": 0.12, "PBEsol": 0.11}, "initial-state_part_in_r²SCAN_eV": -0.14, "final-state_part_in_r²SCAN_eV": 0.28}], "in_r²SCAN": {"bader_charge_without_and_with_the_hole_e": [0.89, -0.68], "correction_for_the_hole's_images_already_included_eV": 2.42}}, {"line": "F 1s", "atom": "F6", "which_is": "surface F bonded to Si, and to Al of the species", "atoms_like_it_with_itself": 1, "bond_lengths_ang": {"Si": [1.72], "species Al": [1.92]}, "height_over_the_clean_face's_outermost_heavy_atom_ang": 0.0, "binding_energy_eV": {"r²SCAN": 693.36, "HSE06": 693.31, "PBEsol": 693.17}, "in_r²SCAN": {"bader_charge_without_and_with_the_hole_e": [-0.91, -0.12], "correction_for_the_hole's_images_already_included_eV": 2.66}}, {"line": "F 1s", "atom": "F7", "which_is": "surface F bonded to Al of the species", "atoms_like_it_with_itself": 1, "bond_lengths_ang": {"species Al": [1.69]}, "height_over_the_clean_face's_outermost_heavy_atom_ang": -0.7, "binding_energy_eV": {"r²SCAN": 691.1, "HSE06": 691.04, "PBEsol": 690.98}, "in_r²SCAN": {"bader_charge_without_and_with_the_hole_e": [-0.87, -0.05], "correction_for_the_hole's_images_already_included_eV": 2.66}}], "agreement_of_the_functionals": {"shifts_whose_sign_they_agree_on": 4, "shifts_whose_sign_they_disagree_on": 0, "other_shifts_within_0.1_eV_of_zero_in_one_or_more": 1, "their_mean_span": "0.10 eV, or 45% of the shifts' mean size"}, "clean_face's_top_atoms'_binding_energies_in_r²SCAN_eV": ["F bonded to Si, 0.0 Å deep: 691.65", "Si bonded to F and 3 Si, 1.5 Å deep: 106.64", "Si bonded to 4 Si, 2.7 Å deep: 105.44"], "structure": {"about": "In Å, with z along the outward normal. The atoms with lines are numbered, and the rest of the species and the slab's nearest atoms follow.", "cell_ang": [[10.872, 0.0, 0.0], [0.0, 10.872, 0.0], [0.0, 0.0, 24.0]], "atoms": ["Al1 0.00 0.00 0.00", "C2 -0.94 -4.15 -0.28", "Cl3 1.72 1.19 -0.45", "C4 -0.45 -0.53 1.79", "Si5 -0.47 -4.63 -2.04", "F6 -1.24 1.36 -0.56", "F7 -0.46 -0.98 -1.30", "H -1.46 -0.95 1.83", "H -0.42 0.31 2.49", "H 0.24 -1.29 2.16", "H -1.68 -3.35 -0.30", "H -1.36 -5.01 0.25", "H -0.06 -3.80 0.26", "Si -1.51 1.79 -2.20", "Si 0.49 -2.90 -3.31", "Si -2.21 -5.58 -3.31", "Si 1.25 -6.32 -2.07", "F 1.95 -1.85 -0.51", "F -3.67 -1.36 -0.62", "Si -2.34 -0.06 -3.35", "Si 2.31 -2.05 -2.09", "F -3.52 -7.00 -0.60", "F 1.65 -6.59 -0.54", "F 4.81 1.13 -0.54", "Si -3.18 -7.36 -2.13", "Si -0.91 -1.48 -4.58", "Si 0.39 2.68 -3.24", "Si 3.20 -0.18 -3.22", "Si -0.93 -6.92 -4.76", "Si 1.78 -4.19 -4.78"]}, "run_times": ["the ground state of a slab in VASP, in PBEsol and then r²SCAN, with its answer to a field (90 atoms): 747 s on 16 vCPUs (AMD EPYC).", "the ground state of a slab in VASP, in PBEsol and then r²SCAN and then HSE06 (90 atoms): 839 s on 16 vCPUs (AMD EPYC).", "a core hole of a slab in VASP, in PBEsol and then r²SCAN, 7 runs (90 atoms): 230 to 325 s each on 16 vCPUs (AMD EPYC, Intel Xeon).", "a core hole of a slab in VASP, in PBEsol and then r²SCAN and then HSE06, 7 runs (90 atoms): 377 to 655 s each on 16 vCPUs (AMD EPYC)."]}